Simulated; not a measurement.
{"formula": "Li7USe6", "space_group": "R3", "property": "magnetic ground state among collinear orders", "method": {"name": "r²SCAN", "program": "dft", "known_error": "On compounds of Ce, Yb and the actinides in our tests, it told rightly whether a magnet has a net moment or is an antiferromagnet in 29 of 41, and gave moments to 30 of 43 that have no magnetic order. Its competing phases and elements may have used any of our builds. Put on one zero, their energies agreed within 0.13 meV per atom in nine of ten, but about one magnetic run in fifty ended in another state."}, "notes": ["The moments are spins alone, and a site's is that within a sphere whose radius is about 0.4 of its atom's shortest bond.", "A label such as Se1 counts that element's sites, in the structure's order.", "The values with spin–orbit coupling rest on a further run, with no atom moved and the spins started along c. All the others leave it out. A small change in an actinide's spin doesn't show that the coupling matters little.", "A partly filled 5f shell has several states in r²SCAN, and a calculation can end in one that is up to 0.1 eV per atom above the lowest, with another gap and another ranking of the magnetic orders.", "The moments on uranium are the spins alone, without the orbital moment, which opposes the spin and is usually as large or larger. The real moments on uranium, and their order, may be quite different, or they may vanish.", "r²SCAN puts the filled 5f levels of uranium too high and the empty ones too low, so the real gap may be much wider than r²SCAN's.", "With spin–orbit coupling a gap in r²SCAN is usually too narrow, so it needn't be nearer the real one than the gap without."], "caution": "Some of these results are doubtful; see the notes after them.", "structure": {"cell": {"a": 7.283, "c": 19.572}, "sites": [["Li", "3a", 0, 0, 0], ["Li", "9b", 0.004, 0.7051, 0.5532], ["Li", "9b", 0.0072, 0.3638, 0.4567], ["U", "3a", 0, 0, 0.3383], ["Se", "9b", 0.0288, 0.6746, 0.0861], ["Se", "9b", 0.0357, 0.3415, 0.9238]], "relaxed_in": "r²SCAN", "starting_structure": "a calculated one from the Alexandria database"}, "values": {"magnetic_order": "antiferromagnetic", "kind_of_order_is_decided_in_this_method": true, "net_moment_μB_per_formula_unit": 0.0, "site_moments_μB": {"U": [1.32, -1.32], "Se1": [0.04, -0.04], "Se2": [0.04, -0.04]}, "with_spin_orbit": {"sizes_of_spin_moments_μB": {"U": 1.2}}, "without_it_on_the_same_k_points": {"sizes_of_spin_moments_μB": {"U": 1.32}}, "list_of_orders": [{"order": "the ground state's order (spins opposed in none of the U–U pairs at 7.28 Å and all at 7.76 Å)", "energy_meV_per_magnetic_atom": -3.6}, {"order": "spins opposed in 2/3 of the U–U pairs at 7.28 Å and 2/3 at 7.76 Å", "energy_meV_per_magnetic_atom": -3.0}, {"order": "spins opposed in 2/3 of the U–U pairs at 7.28 Å and 1/3 at 7.76 Å", "energy_meV_per_magnetic_atom": -1.9}, {"order": "parallel spins", "energy_meV_per_magnetic_atom": 0}]}, "ground_state": {"method": "r²SCAN", "program": "dft", "energy_above_hull_meV_per_atom": 21}, "notes_on_the_results": {"notes": ["By their coarse meshes of k-points, the list's energies can be several meV off.", "Spins are parallel out to 7.28 Å, and opposed in all of the U–U pairs at 7.76 Å and in all at 10.64 Å. The spins form alternating (001) layers, 6.5 Å apart. With its spins parallel, the net moment is 1.00 μB per formula unit, which counts the spin outside the spheres too.", "This is the lowest state found from five collinear starts. The list's distances and energies, per U, are from rougher runs with fewer k-points, on the structure relaxed from parallel spins. With the full k-points, and relaxed only where that promised a gain, this state lies 3.6 meV per U below parallel spins. Relaxing this order promised next to no gain, so its structure is the one to which the parallel start relaxed. The list leaves out the state without moments, which lies at +685.", "The ground state's band edges weren't searched for again with spin–orbit coupling, so its gap with that may be too wide."]}}